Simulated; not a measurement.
{"formula": "Ag2InAlTe4", "space_group": "I-4", "property": "point defect", "of": {"defect": "Sn on In's site"}, "method": {"name": "DD-RSH-CAM supercell at one k-point, with the atoms held where r²SCAN+rVV10 left them after a search in PBEsol, and corrected for its size", "program": "VASP 6.6.1, with our DFT code for the band gap and the permittivities, and pydefect 0.10.1 for the correction", "known_error": "Seventeen donors' levels were 0.19 eV from measured ones on average, but the six deeper than 0.1 eV were 0.4 off and the worst 1.7."}, "notes": ["Charges from +1 to −1 were calculated, in a supercell of 48 atoms whose images lie 11.9 Å apart. There, at one mean-value k-point, away from Γ, VASP relaxed nine defect structures with PBEsol, and then, with r²SCAN+rVV10, the best at each charge that the defect held. A relaxation stops, often at its first step in the second functional, once it is predicted to gain under 4 meV more in the first or 8 meV in the second, and that gain is counted. One that runs out of steps may have up to 50 meV left. The size correction (after Kumagai and Oba) uses a static permittivity of 10.6 to 10.9 by axis.", "Only the nearest neighbours are listed, so longer bonds may be left out.", "The remaining notes are on the crystal's structure and ground state.", "r²SCAN+rVV10 puts Cu's and Ag's filled d levels too high, so such a compound's gap is typically 0.6 to 1.1 eV too narrow, and can close.", "With spin–orbit coupling a gap in r²SCAN+rVV10 is usually too narrow, so it needn't be nearer the real one than the gap without."], "values": {"host_band_gap_eV": 1.84, "stable_charges": [1, 0, -1], "transition_levels": [{"charges": "+1/0", "above_valence_band_eV": 1.13, "below_conduction_band_eV": 0.71}, {"charges": "0/-1", "above_valence_band_eV": 1.47, "below_conduction_band_eV": 0.37}]}, "structure": {"cell": {"a": 6.407, "c": 12.401}, "sites": [["Ag", "2a", 0, 0, 0], ["Ag", "2c", 0, 0.5, 0.25], ["In", "2b", 0, 0, 0.5], ["Al", "2d", 0, 0.5, 0.75], ["Te", "8g", 0.2374, 0.2584, 0.8693]], "relaxed_in": "r²SCAN+rVV10", "starting_structure": "a calculated one, made by putting other elements into a structure from the Materials Project or the Crystallography Open Database and relaxing it with the learned potential PET-OMat"}, "ground_state": {"method": "r²SCAN+rVV10", "program": "our DFT code", "energy_above_hull_meV_per_atom": 0, "magnetic_order": "none"}, "notes_on_the_results": {"notes": ["VASP then ran DD-RSH-CAM on three of the defect's structures and on the perfect cell, with the atoms held. Those are the states that were stable in r²SCAN or might become so, and the hybrid hasn't tested any other charge. The valence-band top is the perfect cell's highest level, moved by r²SCAN's step from its k-point to the true top, and the gap of 1.8 eV is DD-RSH-CAM's by our DFT code. These values leave out spin–orbit coupling, which narrows the ground state's gap by 0.18 eV. DD-RSH-CAM's share of exact exchange falls from 100% at short range to 12% at long range, which is the inverse of the crystal's electronic permittivity, and is half way between at 0.4 Å.", "As the Fermi level rises through the gap, the defect's charge goes from +1 to 0, then −1. (+1/0) lies 1.13 eV above the valence-band top and 0.71 eV below the conduction-band bottom. (0/−1) lies 1.47 eV above the valence-band top and 0.37 eV below the conduction-band bottom.", "Counting from the valence-band top, the study from r²SCAN+rVV10's energies, in HSE06's gap of 1.5 eV, has (+1/0) at 0.90 eV; (0/−1) at 1.27 eV. That puts (+1/0) 0.63 eV and (0/−1) 0.25 eV below HSE06's conduction-band bottom.", "At a charge of +1, it has 4 Te at 2.81 Å, where In had 4 Te at 2.80 Å. At a charge of 0, with one unpaired electron and 85% of the atoms' spin on one Sn and four Te, it has 4 Te at 2.91 Å, where In had 4 Te at 2.80 Å. At a charge of −1, it has 4 Te at 3.01 to 3.06 Å, where In had 4 Te at 2.80 Å."]}, "run_times": {"this_property": ["Our DFT code, r²SCAN DFPT permittivity and Born charges with their ground state (8 atoms, 5×5×5 k-mesh, 7×7×7 k-mesh for the density and further k-points of its own for the field's response): 92 s on 16 vCPUs (AMD EPYC).", "Our DFT code, RPA@r²SCAN dielectric matrix at one q-point with its ground state (8 atoms, 4 k-points, 1,062 empty bands, 150 eV screening cutoff): 36 s on 16 vCPUs (AMD EPYC).", "Our DFT code, DD-RSH-CAM single point (8 atoms, 75 k-points): 70 s on 16 vCPUs (AMD EPYC).", "Our DFT code, DD-RSH-CAM's screened stand-in single point with band energies (8 atoms, 75 k-points, bands at 3 k-points): 1.8 min on 16 vCPUs (AMD EPYC).", "Our DFT code, r²SCAN single point, 2 runs (8 atoms): 15 s (36 k-points) and 30 s (144 k-points) on 4 vCPUs (Intel Xeon).", "Our DFT code, r²SCAN single point with band energies, 3 runs (8 atoms): from 8 s (36 k-points, bands at 3 k-points) to 37 s (36 k-points, bands at 49 k-points) on 4 vCPUs, summing to 64 s.", "Our DFT code, HSE06 single point with band energies (8 atoms, 75 k-points, bands at 3 k-points): 99 s on 16 vCPUs (AMD EPYC).", "Our DFT code, r²SCAN DFPT Γ-point phonons, permittivity and Born charges with their ground state (8 atoms, 5×5×5 k-mesh, 7×7×7 k-mesh for the density and further k-points of its own for the field's response): 2.3 min on 16 vCPUs (AMD EPYC).", "pydefect, finite-size charge corrections, 17 runs: 2 to 4 s each on 4 vCPUs (AMD EPYC), summing to 41 s.", "Its runs, timed or not, include those on the perfect crystal, and the semilocal search for the defect's structures."]}}